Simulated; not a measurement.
{"formula": "Ti3C2Sb", "space_group": "P6_3/mmc", "property": "electric field gradients and quadrupole couplings", "method": {"name": "r²SCAN", "program": "dft", "known_error": "In our tests on 74 crystals, 83 quadrupole couplings of various elements lay typically 10% from the measured ones, and within 25% four times in five, though small ones can be far off."}, "notes": ["The gradients are for atoms at rest. Vzz is the tensor's principal value of largest size. A coupling is the size of eQVzz/h, for the isotope's tabulated quadrupole moment Q (Stone, IAEA, INDC(NDS)-0833, 2021). A site's number counts its element's sites in the structure's order.", "Spin–orbit coupling is left out, which can move the gradients at and beside Sb. In our tests it moved some heavy elements' by next to nothing, and Bi's in Bi₂Se₃ by over half."], "caution": "Some of these results are doubtful; see the notes after them.", "values": {"sites": {"Ti1": {"Vzz_1e21_V_per_m2": -0.16, "asymmetry": 0.0, "isotope": "49Ti", "quadrupole_coupling_size_MHz": 0.974, "highest_NQR_line_MHz": 0.209}, "Ti2": {"Vzz_1e21_V_per_m2": 2.53, "asymmetry": 0.0, "isotope": "49Ti", "quadrupole_coupling_size_MHz": 15.1, "highest_NQR_line_MHz": 3.24}, "C": {"Vzz_1e21_V_per_m2": 0.35, "asymmetry": 0.0}, "Sb": {"Vzz_1e21_V_per_m2": -26.6, "asymmetry": 0.0, "Vzz_axis": "along c", "isotope": "121Sb", "quadrupole_coupling_size_MHz": 349, "highest_NQR_line_MHz": 105}}}, "structure": {"cell": {"a": 3.175, "c": 18.221}, "sites": [["Ti", "2a", 0, 0, 0], ["Ti", "4f", "1/3", "2/3", 0.1267], ["C", "4f", "1/3", "2/3", 0.5698], ["Sb", "2b", 0, 0, 0.25]], "relaxed_in": "r²SCAN", "starting_structure": "a calculated one, made by putting other elements into a structure from the Materials Project or the Crystallography Open Database and relaxing it with the learned potential PET-OMat"}, "ground_state": {"method": "r²SCAN", "program": "dft", "energy_above_hull_meV_per_atom": 0, "magnetic_order": "none"}, "notes_on_the_results": {"notes": ["By Löwdin's projections, Sb's p orbital along the axis of Vzz holds 1.39 electrons, and the two across it 1.10 each on average. These counts move charge from anions to cations, so they compare only between sites with like neighbours, and to about 0.03 electron. In our tests such counts followed large changes of a gradient, but not always those of about 10%.", "At Ti1, Ti2 and C, a coarser mesh of k-points may change the gradient by up to a quarter, or by 0.04 × 10²¹ V/m² where it is small."]}, "run_times": {"this_property": ["r²SCAN single point with electric field gradients (12 atoms, 1,600 k-points): 8 s on 16 vCPUs (AMD EPYC).", "r²SCAN single point with electric field gradients (12 atoms, 768 k-points): 15 s on 4 vCPUs (AMD EPYC).", "r²SCAN single point (12 atoms, 768 k-points): 23 s on 4 vCPUs (AMD EPYC).", "Together these used 4.7 vCPU-minutes."]}}